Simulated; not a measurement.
{"formula": "Rb2CaSe2", "space_group": "Ibam", "property": "effective masses", "method": {"name": "r²SCAN+rVV10 without spin–orbit coupling or phonons, as the bare bands' conductivity masses, averaged over each edge's carriers at 300 K", "program": "The DFT code and BoltzTraP2 26.3.1", "known_error": "In our tests against HSE06 with spin–orbit coupling, r²SCAN's mean masses were 8% off for the electrons of 12 semiconductors and 13% off for the holes of nine, which were mostly too light."}, "notes": ["A carrier's mass is the harmonic mean over directions.", "The distance to the next band is the least at one k-point, among the states within 0.1 eV of the edge.", "Coordinates of k are in the reciprocal axes of the conventional cell.", "The remaining notes are on the crystal's structure and ground state.", "The gap in r²SCAN+rVV10 is typically 20 to 30% too narrow, by our tests."], "values": {"electron_mass_mₑ": 0.34, "electron_masses_by_direction_mₑ": {"along c": 0.3, "along a": 0.33, "along b": 0.38}, "electron_density_of_states_mass_mₑ": 0.33, "effective_density_of_conduction_states_at_300_K_per_cm3": 4.8e+18, "conduction_bottom_at": "Γ", "distance_to_the_next_conduction_band_eV": 1.36, "hole_mass_mₑ": 1.7, "hole_masses_by_direction_mₑ": {"along b": 1.1, "along c": 1.3, "along a": 8.2}, "hole_density_of_states_mass_mₑ": 2.1, "effective_density_of_valence_states_at_300_K_per_cm3": 7.7e+19, "valence_top_at": "zone-boundary point k = (0, 1, 0)", "distance_to_the_next_valence_band_eV": 0.3}, "structure": {"cell": {"a": 7.784, "b": 13.549, "c": 7.149}, "sites": [["Rb", "8j", 0.1417, 0.352, 0], ["Ca", "4a", 0, 0, 0.25], ["Se", "8j", 0.21, 0.1059, 0]], "relaxed_in": "r²SCAN+rVV10", "starting_structure": "a calculated one from the Alexandria database"}, "ground_state": {"method": "r²SCAN+rVV10", "program": "dft", "energy_above_hull_meV_per_atom": 77, "magnetic_order": "none"}, "run_times": {"this_property": ["r²SCAN+rVV10 single point with band energies (10 atoms, 32 k-points, bands at 32 k-points): 23 s on 4 vCPUs (Intel Xeon).", "r²SCAN+rVV10 single point with band energies, 5 runs (10 atoms, 32 k-points): from 5 s (bands at 39 k-points) to 32 s (bands at 320 k-points) on 16 vCPUs, summing to 93 s.", "BoltzTraP2, band interpolation and Boltzmann transport (10 atoms, 5 bands, 328 irreducible k-points): 9 s on 4 vCPUs (AMD EPYC).", "Together these used 27 vCPU-minutes."]}}